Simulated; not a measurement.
{"material": "Fd-3m Bi₂Ir₂O₇(110) on Pm-3m ThRh₃(110)", "family": "joints between two conductors", "design": {"substrate": "ThRh3", "film": "Bi2Ir2O7", "fit": 1}, "method": "One abrupt interface between two stoichiometric slabs in vacuum, at 0 K, with the film strained to the substrate. Indices are on the axes of each space group's standard setting. Each crystal was relaxed beforehand in r²SCAN+rVV10 in VASP. The learned potential PET-MAD ranked its faces and endings, and with D3 chose the arrangement, and but for magnetic metals and some other magnets set the film's thinning and inner displacements and each slab's far face, which DFT holds as they are. r²SCAN+rVV10 in our DFT code (PAW, 480 eV, dipole correction) relaxed up to 6 Å on each side of the interface, and the same atoms of each slab alone, for up to three pairs of endings. The values are those of the pair with the highest work of separation less the cost of its two cuts, which is the potential's less what the bare slabs gain in DFT. That pair's bare film is then compared, by its shape, with a table, made once beforehand, of the substrates that this library's calculations relaxed for the same cut of its face. Here the most like of them lies clearly above the lowest in a cell that tiles this one, of those with no more paired anions. So the film is also started from that lowest slab, strained to fit, and relaxed and run in the same way as the search's. It ends 0.20 J/m² lower, so the work of separation, the film's bare levels and the contact potential are that film's.", "check_against_measurements": {"summary": "The works were compared with published values for 30 pairs. The 6 pairs of solid elements, whose values rest on estimated surface energies, were 0.27 J/m² off (root mean square), but the 24 of a metal on a carbide, nitride or boride, mostly measured as liquid drops and then raised by 28% (the median by which the solid metals' calculated surface energies exceed their liquids' measured surface tensions), were 1.3 J/m² too high on average, and their differences hardly beat predicting none (1.15 against 1.26 J/m²). The work functions of 41 faces, nearly all of elements, were 0.31 eV off, and 0.11 eV too low on average. Works between other compounds, and the distance, are unchecked. About a fifth of the library was added after this comparison: most of its magnets, ordered alloys and semimetals, every crystal of over 24 atoms, and those with Pr, Nd or a noble gas.", "properties": {"work of separation": {"bar": "missed, with an error in a change of 1.18 J/m², against a bar of 0.45 and 1.44 for predicting no change", "least_change_taken_as_resolved": "1.45 J/m²"}, "contact potential": {"bar": "missed, with an error in a change of 0.41 eV, against a bar of 0.30 and 0.82 for predicting no change", "least_change_taken_as_resolved": "0.45 eV"}}}, "warnings": ["Nothing tests how far the two crystals would react in time, or whether this interface could be grown. Other faces, endings or oxygen contents can give very different values."], "caution": "Some of these results are doubtful; see the notes after them.", "substrate": {"formula": "ThRh3", "space_group": "Pm-3m", "lattice_lengths_A": [4.095, 4.095, 4.095], "face": "(110)", "cells_in_the_ending": 1, "outer_planes_before_relaxing": "ThRh, Rh₂ at 1.4 Å, ThRh at 2.9 Å", "on_the_relaxed_bare_face": "each element's outermost atom lies at a depth of 0.0 Å for Th and 0.1 Å for Rh", "bare_work_function_eV": 3.28}, "film": {"formula": "Bi2Ir2O7", "space_group": "Fd-3m", "lattice_lengths_A": [10.308, 10.308, 10.308], "face": "(110)", "cells_in_the_ending": 1, "outer_planes_before_relaxing": "Bi₂Ir₂O₆, O₄ at 1.5 Å, Bi₂Ir₂ at 1.8 Å, O₄ at 2.1 Å", "on_the_relaxed_bare_face": "each element's outermost atom lies at a depth of 0.0 Å for Bi, 0.5 Å for O and 1.3 Å for Ir", "note": "The lattice lengths are the unstrained crystal's, and the bare levels the strained film's.", "bare_work_function_eV": 4.07}, "fit": "1 cell of Bi₂Ir₂O₇(110) on 3 of ThRh₃(110), with [1-10] along [1-11], in 71.1 Å² and 136 atoms; the film is strained by −2.7% and −2.7% in the plane and +2.4% along its normal", "values": {"work_of_separation_J_per_m2": 3.47, "shortest_distance_across_A": 2.09, "contact_potential_eV": 0.79}, "standard_errors": {"work_of_separation_J_per_m2": 0.07, "shortest_distance_across_A": 0.05, "contact_potential_eV": 0.23}, "definitions": {"work_of_separation_J_per_m2": "The energy to part the interface into two relaxed slabs, with the film still strained.", "shortest_distance_across_A": "The shortest distance between an atom of the substrate and one of the film.", "contact_potential_eV": "The film's work function less the substrate's, on the bare faces that join.", "standard_errors": "Rough allowances for tied endings or joined cells, a field in a slab, charge in r²SCAN's bands or a semimetal's gap on the k-mesh. They aren't statistical, and leave out the method's own error."}, "search": ["the learned potential PET-MAD, with D3's dispersion, relaxed 80 placings of 9 pairs of endings, and has a work of separation of 3.84 J/m² for this one, against its own bare slabs", "ThRh₃ ends, before relaxing and in one cell of its face, in ThRh, Rh₂ at 1.4 Å, ThRh at 2.9 Å", "Bi₂Ir₂O₇ ends, before relaxing and in one cell of its face, in Bi₂Ir₂O₆, O₄ at 1.5 Å, Bi₂Ir₂ at 1.8 Å, O₄ at 2.1 Å"], "other_endings": ["with Bi₂Ir₂O₇ ending in O₂, BiIr at 0.3 Å, O₂ at 0.6 Å, Bi₂Ir₂O₆ at 2.1 Å (the cut goes through a plane of O₄, and leaves it partly filled, with O₂), the search's own cells rank 0.03 J/m² behind in the same DFT, and that pair was taken no further", "with ThRh₃ ending in Rh, ThRh at 1.4 Å, Rh₂ at 2.9 Å (the cut goes through a plane of Rh₂, and leaves it partly filled, with Rh), the search's own cells rank 0.32 J/m² behind in the same DFT, and that pair was taken no further", "another pair of endings ties with the first, in this ranking or in the potential's alone, so its values could have come first"], "bonding": "shortest distance across 2.09 Å (O–Rh, the film's atom first); contacts within 1.17 times their covalent radii and 0.7 Å of both atoms' shortest: O–Rh 2.8 per nm² at 2.09–2.24 Å, O–Th 11.2 per nm² at 2.23–2.47 Å, Ir–Rh 4.2 per nm² at 2.54–2.71 Å, Bi–Rh 5.6 per nm² at 2.69–2.78 Å, Ir–Th 1.4 per nm² at 2.80 Å", "structure": {"cell_A": [[4.095, 5.791, 0.0], [-8.19, 5.791, 0.0], [0.0, 0.0, 38.4]], "symbols": "Rh Rh Th Rh Rh Rh Th Rh Rh Rh Th Rh Rh Rh Th Rh Rh Rh Th Rh Rh Rh Th Rh Rh Rh Th Rh Rh Rh Th Rh Rh Rh Th Rh Rh Rh Th Rh Rh Rh Th Rh Rh Rh Th Rh O O O O Bi Bi Ir Ir O O O O Bi Bi Ir Ir O O O O O O O O O O Bi Bi Ir Ir O O O O Bi Bi Ir Ir O O O O O O O O O O Bi Bi Ir Ir O O O O Bi Bi Ir Ir O O O O O O O O O O Bi Bi Ir Ir O O O O Bi Bi Ir Ir O O O O O O", "substrate_atoms": 48, "positions_from_the_learned_potential_A": [[-2.05, 7.11, 6.52], [-6.14, 4.46, 6.52], [-4.1, 8.68, 7.44], [-4.1, 5.79, 7.73], [-2.05, 10.08, 9.16], [-2.05, 7.29, 9.16], [-4.09, 5.79, 10.54], [-4.09, 8.69, 10.55], [-2.02, 7.26, 11.97], [-2.04, 10.04, 11.9], [-4.08, 8.74, 13.54], [-3.96, 5.86, 13.48], [-6.1, 4.88, 14.38], [-1.97, 6.98, 14.69], [-4.19, 6.1, 16.83], [-5.91, 8.59, 17.16], [-6.14, 7.11, 6.52], [2.05, 4.46, 6.52], [-0.0, 2.89, 7.44], [-0.0, 0.0, 7.73], [2.05, 4.29, 9.16], [-6.14, 7.29, 9.16], [-4.09, 11.58, 10.54], [-0.0, 2.9, 10.55], [-6.1, 7.2, 11.99], [2.07, 4.34, 12.0], [-0.0, 2.89, 13.28], [3.96, 5.81, 13.46], [1.99, 4.42, 14.99], [-6.08, 7.38, 14.85], [-3.99, 11.46, 16.5], [0.04, 2.85, 16.02], [2.05, 7.11, 6.52], [-2.05, 4.46, 6.52], [-0.0, 8.68, 7.44], [-0.0, 5.79, 7.73], [-2.05, 4.29, 9.16], [-2.05, 1.5, 9.16], [0.0, 5.79, 10.54], [-4.09, 2.9, 10.55], [2.0, 7.24, 11.97], [-2.08, 4.34, 11.95], [-4.06, 2.89, 13.55], [0.07, 5.79, 13.49], [-1.98, 4.4, 14.77], [1.98, 7.14, 14.9], [-0.14, 5.77, 16.81], [-1.99, 8.92, 16.14], [-1.36, 2.54, 31.87], [-7.01, 7.23, 31.87], [-5.31, 9.67, 31.88], [1.0, 5.9, 31.87], [-2.91, 10.53, 31.72], [-1.34, 5.07, 31.72], [0.92, 7.8, 31.44], [-5.2, 7.78, 31.44], [-0.95, 7.35, 31.18], [-3.35, 8.24, 31.17], [-5.01, 5.88, 31.17], [-3.38, 3.91, 31.18], [1.95, 4.89, 30.16], [-0.1, 1.99, 30.16], [-2.14, 7.79, 29.71], [-4.18, 4.89, 29.71], [-4.02, 11.28, 30.09], [-0.27, 4.28, 30.09], [-2.45, 5.84, 29.8], [-1.83, 9.74, 29.8], [-5.89, 8.27, 29.72], [1.61, 7.31, 29.72], [-3.33, 8.27, 28.2], [-0.95, 7.32, 28.2], [-3.34, 3.93, 28.2], [-5.03, 5.86, 28.2], [-1.03, 4.83, 27.94], [-3.25, 10.74, 27.94], [-5.22, 7.8, 27.88], [0.94, 7.78, 27.88], [-7.09, 7.3, 27.54], [-1.28, 2.49, 27.54], [1.1, 5.85, 27.53], [-5.38, 9.73, 27.54], [-4.19, 4.89, 26.06], [-2.14, 7.78, 26.07], [-0.09, 2.0, 26.05], [1.95, 4.89, 26.05], [-2.09, 5.57, 26.06], [-2.19, 9.99, 26.06], [3.67, 5.85, 26.05], [0.24, 3.93, 26.05], [0.29, 8.24, 26.05], [-4.57, 7.34, 26.05], [-1.27, 2.46, 24.51], [-7.1, 7.33, 24.5], [-5.41, 9.72, 24.51], [1.12, 5.85, 24.51], [-3.16, 10.67, 24.18], [-1.12, 4.9, 24.18], [0.93, 7.79, 24.18], [-5.21, 7.79, 24.18], [-0.96, 7.33, 23.87], [-3.31, 8.25, 23.87], [-5.02, 5.85, 23.86], [-3.36, 3.94, 23.86], [1.98, 4.89, 22.19], [-0.09, 2.04, 22.27], [-2.14, 7.77, 22.35], [-4.22, 4.88, 22.34], [-4.01, 11.37, 22.06], [-0.21, 4.31, 22.05], [-2.49, 5.82, 22.33], [-1.84, 9.72, 22.31], [-5.84, 8.24, 22.33], [1.63, 7.39, 22.33], [-3.3, 8.17, 20.82], [-0.96, 7.3, 20.83], [-3.45, 3.85, 20.82], [-5.06, 5.9, 20.86], [-1.47, 4.9, 20.39], [-2.96, 10.77, 20.33], [-5.19, 7.83, 20.49], [0.93, 7.7, 20.48], [1.1, 1.62, 20.15], [-1.29, 2.51, 20.13], [1.29, 5.84, 20.23], [-5.28, 9.73, 20.24], [-2.48, 2.98, 17.0], [-1.98, 8.12, 18.78], [-0.01, 2.24, 18.54], [2.01, 4.95, 18.55], [-2.21, 6.06, 18.03], [-6.04, 4.98, 17.37], [3.78, 5.96, 18.66], [0.15, 4.22, 18.59], [0.15, 7.52, 18.57], [-4.69, 7.55, 18.54]], "relaxed_positions_A": [[-2.05, 7.11, 6.52], [-6.14, 4.46, 6.52], [-4.1, 8.68, 7.44], [-4.1, 5.79, 7.73], [-2.05, 10.08, 9.16], [-2.05, 7.29, 9.16], [-4.09, 5.79, 10.54], [-4.09, 8.69, 10.55], [-2.03, 7.27, 11.97], [-2.04, 10.08, 11.92], [-4.07, 8.74, 13.54], [-3.95, 5.85, 13.52], [-6.13, 4.93, 14.39], [-1.94, 6.96, 14.66], [-4.2, 6.02, 16.89], [-5.93, 8.57, 17.3], [-6.14, 7.11, 6.52], [2.05, 4.46, 6.52], [-0.0, 2.89, 7.44], [-0.0, 0.0, 7.73], [2.05, 4.29, 9.16], [-6.14, 7.29, 9.16], [-4.09, 11.58, 10.54], [-0.0, 2.9, 10.55], [-6.1, 7.17, 12.07], [2.07, 4.34, 11.98], [0.02, 2.89, 13.3], [3.93, 5.79, 13.46], [1.99, 4.4, 15.03], [-6.02, 7.42, 14.97], [-3.98, 11.47, 16.53], [0.07, 2.93, 16.05], [2.05, 7.11, 6.52], [-2.05, 4.46, 6.52], [-0.0, 8.68, 7.44], [-0.0, 5.79, 7.73], [-2.05, 4.29, 9.16], [-2.05, 1.5, 9.16], [0.0, 5.79, 10.54], [-4.09, 2.9, 10.55], [2.01, 7.24, 11.98], [-2.07, 4.36, 11.98], [-4.05, 2.92, 13.54], [0.13, 5.8, 13.54], [-1.93, 4.39, 14.8], [2.07, 7.16, 14.9], [-0.12, 5.83, 16.84], [-1.94, 8.93, 16.12], [-1.38, 2.51, 31.87], [-7.04, 7.2, 31.87], [-5.33, 9.63, 31.88], [0.98, 5.87, 31.87], [-2.93, 10.49, 31.72], [-1.37, 5.04, 31.72], [0.89, 7.77, 31.44], [-5.22, 7.75, 31.44], [-0.97, 7.31, 31.18], [-3.37, 8.21, 31.17], [-5.04, 5.84, 31.17], [-3.4, 3.88, 31.18], [1.93, 4.86, 30.16], [-0.12, 1.96, 30.16], [-2.16, 7.76, 29.71], [-4.21, 4.86, 29.71], [-4.04, 11.24, 30.09], [-0.29, 4.25, 30.09], [-2.47, 5.8, 29.8], [-1.85, 9.71, 29.8], [-5.91, 8.24, 29.72], [1.58, 7.28, 29.72], [-3.36, 8.23, 28.2], [-0.97, 7.28, 28.2], [-3.36, 3.89, 28.2], [-5.05, 5.83, 28.2], [-1.05, 4.8, 27.94], [-3.27, 10.71, 27.94], [-5.25, 7.76, 27.88], [0.92, 7.75, 27.88], [-7.11, 7.26, 27.54], [-1.3, 2.45, 27.54], [1.07, 5.82, 27.53], [-5.4, 9.69, 27.54], [-4.21, 4.86, 26.06], [-2.16, 7.75, 26.07], [-0.11, 1.96, 26.05], [1.93, 4.86, 26.05], [-2.11, 5.54, 26.06], [-2.22, 9.96, 26.06], [3.65, 5.82, 26.05], [0.22, 3.9, 26.05], [0.27, 8.2, 26.05], [-4.6, 7.31, 26.05], [-1.29, 2.42, 24.51], [-7.13, 7.29, 24.5], [-5.43, 9.69, 24.51], [1.1, 5.82, 24.51], [-3.18, 10.64, 24.18], [-1.14, 4.87, 24.18], [0.91, 7.76, 24.18], [-5.23, 7.75, 24.18], [-0.99, 7.29, 23.87], [-3.34, 8.22, 23.87], [-5.05, 5.81, 23.86], [-3.38, 3.9, 23.86], [1.97, 4.85, 22.16], [-0.13, 2.02, 22.28], [-2.17, 7.74, 22.35], [-4.25, 4.84, 22.35], [-4.04, 11.37, 22.09], [-0.24, 4.29, 22.06], [-2.52, 5.8, 22.33], [-1.87, 9.69, 22.33], [-5.86, 8.2, 22.34], [1.6, 7.37, 22.34], [-3.32, 8.15, 20.83], [-1.0, 7.26, 20.83], [-3.51, 3.83, 20.79], [-5.1, 5.86, 20.87], [-1.51, 4.88, 20.38], [-2.99, 10.76, 20.33], [-5.21, 7.8, 20.51], [0.9, 7.68, 20.5], [1.08, 1.6, 20.17], [-1.32, 2.45, 20.18], [1.26, 5.81, 20.23], [-5.3, 9.71, 20.27], [-2.47, 2.97, 17.02], [-1.99, 8.13, 18.78], [-0.06, 2.22, 18.58], [1.94, 4.98, 18.54], [-2.22, 6.06, 18.09], [-6.06, 4.94, 17.46], [3.72, 5.96, 18.69], [0.09, 4.21, 18.62], [0.13, 7.54, 18.6], [-4.7, 7.47, 18.58]], "largest_force_eV_per_A": 0.071}, "notes_on_the_results": {"warnings": ["The joined cell has rearranged, moving an atom of Rh in ThRh₃ by 2.1 Å and an atom of Bi in Bi₂Ir₂O₇ by 3.0 Å, and another search could end elsewhere.", "The crystals have begun to react or mix, and the values include that. These atoms have lost at least half of their shortest bonds to their own crystal, and are bonded to the other: 1 Bi of Bi₂Ir₂O₇ (from O to Rh) and 1 O of Bi₂Ir₂O₇ (from Bi to Th).", "The joined cell is the search's own, and wasn't started again from the lower bare film, so it may not be the lowest. A lower one would have a higher work, and could have another line-up and dipole.", "The comparison with measurements had each search's own bare slabs and joined cell, so it doesn't test a work that is found this way."]}, "run_times": ["structure search with the learned potential PET-MAD and D3 (136 atoms): 1,005 s on 16 vCPUs (AMD EPYC).", "r²SCAN+rVV10 relaxation of a slab in our DFT code, 7 runs (48 to 136 atoms): 38 to 374 s each on 16 vCPUs (AMD EPYC, Intel Xeon).", "r²SCAN+rVV10 single point of a slab in our DFT code, 3 runs (136 atoms): 213 to 309 s each on 60 vCPUs (AMD EPYC, Intel Xeon).", "r²SCAN+rVV10 single point of a slab in our DFT code, 4 runs (48 to 88 atoms): 62 to 137 s each on 16 vCPUs (AMD EPYC, Intel Xeon).", "r²SCAN+rVV10 relaxation of the film that starts from the table's slab in our DFT code (88 atoms): 780 s on 16 vCPUs (Intel Xeon).", "r²SCAN+rVV10 single point of the film that starts from the table's slab in our DFT code (88 atoms): 116 s on 16 vCPUs (Intel Xeon)."]}